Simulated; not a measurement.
{"formula": "Ni(PF6)2", "space_group": "P-1", "property": "one free layer's structure and bands, and the energy to peel it off the crystal", "method": {"name": "r²SCAN+U+rVV10 (U = 2.4 eV on Ni), with HSE06 for the gap that is marked so", "program": "dft", "known_error": "Layers with moments or a Hubbard U are all but untested against measurement, and in our tests of r²SCAN+rVV10 on others its exfoliation energies lay within the wide scatter of measurements for three crystals and 35% under the one measurement for a fourth, the gaps of 11 monolayers were on average a fifth narrower than tunnelling spectra give on a substrate (which itself narrows them), and the ionisation energies of three dichalcogenides were within 0.15 eV of the usual values on a substrate, so that with the narrow gaps their affinities came out 0.4 to 0.6 eV too large, while wide-gap BN's ionisation energy was 1.5 eV too small. Those tests were all without HSE06."}, "notes": ["Here k is in the reciprocal vectors of the layer's cell.", "The layer's gap and levels depend on the Hubbard U, and on the program: in our tests on three such layers, two programs' gaps differed by 0.03 to 0.5 eV.", "The layer's values leave out spin–orbit coupling.", "The free layer keeps the order of spins that it has within the crystal, and no other was tried.", "The shortest contact between the crystal's layers is F–F.", "The layer was relaxed with about 14 Å of vacuum between its images, keeping its symmetry, and wasn't tested for distortions or unstable vibrations. Its cell is converged to about 0.3% by its stress, with any steps made between relaxations in fixed cells.", "The space group and the ground state are the bulk crystal's, as are the sizes of the errors in the later notes, though their warnings about the method hold for the layer too.", "The remaining notes are on the crystal's structure and ground state.", "In our tests on five chlorides and bromides, the gap in r²SCAN with a U was up to 1.5 eV too narrow. We have tested no fluoride, whose gap may be several eV too narrow.", "r²SCAN+U+rVV10 can choose the wrong magnetic order, or give one to a crystal that really has none."], "caution": "Some of these results are doubtful; see the notes after them.", "values": {"exfoliation_energy_meV_per_Å2": 14.9, "exfoliation_energy_meV_per_atom": 21, "layer_band_gap_eV": 5.13, "layer_gap_is_direct": null, "layer_least_direct_gap_within_one_spin_eV": 5.13, "layer_least_direct_gap_at": "k = (0, 0.5)", "layer_band_gap_hse06_eV": 6.36, "layer_ionisation_energy_eV": 10.72, "layer_electron_affinity_eV": 5.59, "layer_magnetic_order": "ferromagnetic", "layer_net_moment_μB_per_formula_unit": 2.0, "layer_thickness_between_outermost_nuclei_Å": 6.51, "layer_strain_when_freed_percent": {"least": -0.3, "greatest": 0.2}, "layer_spacing_in_the_crystal_Å": 7.76, "shortest_contact_between_layers_Å": 2.81}, "structure": {"free_layer": {"layer_group_in_its_standard_setting": "p-1", "cell": {"a": 4.672, "b": 5.026, "gamma": 117.99}, "columns": ["element", "x", "y", "height_Å", "moment_within_its_sphere_μB"], "atoms": [["Ni", 0.0, 0.0, 0.0, 1.78], ["P", 0.6931, 0.3635, -2.017, 0.0], ["P", 0.3069, 0.6365, 2.017, 0.0], ["F", 0.5929, 0.486, -3.255, 0.0], ["F", 0.6784, 0.0825, -2.741, 0.0], ["F", 0.0667, 0.5635, -2.216, 0.0], ["F", 0.3018, 0.1628, -1.579, 0.02], ["F", 0.6883, 0.639, -1.062, 0.02], ["F", 0.7689, 0.2346, -0.548, 0.02], ["F", 0.2311, 0.7653, 0.548, 0.02], ["F", 0.3117, 0.361, 1.062, 0.02], ["F", 0.6982, 0.8372, 1.579, 0.02], ["F", 0.9333, 0.4365, 2.216, 0.0], ["F", 0.3216, 0.9175, 2.741, 0.0], ["F", 0.4071, 0.514, 3.255, 0.0]], "relaxed_in": "r²SCAN+U+rVV10 (U = 2.4 eV on Ni)"}, "bulk_crystal": {"cell": {"a": 4.675, "b": 5.018, "c": 8.135, "alpha": 74.59, "beta": 89.91, "gamma": 62.23}, "sites": [["Ni", "1a", 0, 0, 0], ["P", "2i", 0.2583, 0.5056, 0.7413], ["F", "2i", 0.0077, 0.2834, 0.4186], ["F", "2i", 0.0104, 0.7149, 0.8636], ["F", "2i", 0.0817, 0.2761, 0.7972], ["F", "2i", 0.4258, 0.7177, 0.7156], ["F", "2i", 0.4863, 0.7272, 0.0691], ["F", "2i", 0.4998, 0.7264, 0.3511]], "relaxed_in": "r²SCAN+U+rVV10 (U = 2.4 eV on Ni)", "starting_structure": "a guess, made by putting other elements into a known structure and scaling its cell"}}, "ground_state": {"method": "r²SCAN+U+rVV10", "program": "dft", "energy_above_hull_meV_per_atom": 21, "magnetic_order": "ferromagnetic", "kind_of_order_is_decided_in_this_method": false}, "notes_on_the_results": {"notes": ["The layer's gap comes out indirect, with its valence top at k = (0, 0.5) and its conduction bottom at k = (0.5, 0), but by under 0.1 eV, too little for the method to settle.", "In HSE06, by the DFT code, at the same positions and without spin–orbit coupling, the layer's gap is 6.36 eV. The crystal's gap in HSE06 is 6.36 eV.", "The remaining notes are on the crystal's structure and ground state.", "The magnetic order is undecided, since the lowest states are too close to rank with confidence.", "The gap depends on the order: in r²SCAN+U+rVV10 and on the same k-points, another state, with opposed spins and no net moment, has a gap that is 0.08 eV wider."]}, "run_times": {"this_property": ["r²SCAN+U+rVV10 single point, 10 runs (15 atoms, spin-polarised): from 8 s (100 k-points) to 20 s (25 k-points, cell with vacuum) on 16 vCPUs, summing to 1.9 min.", "r²SCAN+U+rVV10 relaxation in a fixed cell, 5 runs (15 atoms, 25 k-points, spin-polarised, cell with vacuum): from 9 s (4 steps) to 21 s (5 steps) on 16 vCPUs, summing to 77 s.", "r²SCAN+U+rVV10 single point with band energies, 2 runs (15 atoms, 25 k-points, spin-polarised, cell with vacuum): 16 s (bands at 102 k-points) and 16 s (bands at 28 k-points) on 16 vCPUs (AMD EPYC).", "HSE06 single point with band energies, 2 runs (15 atoms, bands at 3 k-points, spin-polarised): 26 s (32 k-points) and 32 s (16 k-points, cell with vacuum) on 16 vCPUs (AMD EPYC).", "Together these used 76 vCPU-minutes."]}}